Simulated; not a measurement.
{"formula": "Fe2AuCl6", "space_group": "C2", "property": "orbital make-up of the electronic states", "method": {"name": "r²SCAN+U+rVV10 (U = 2.5 eV on Fe), with Löwdin's projections of the states", "program": "our DFT code", "known_error": "In our tests on eleven compounds of Cr to Ni, VASP's U, which acts on other orbitals than our DFT code's, gave the d states 1 to 9 points more of the valence edge, in one made the lowest empty state another band's, and moved the d states' centre up by up to 0.4 eV and the anion's p down by up to 0.6 in the five where those were compared, while another choice of orbitals often changes a share by 10 to 60% of itself."}, "notes": ["Our DFT code projects the states on free atoms' orbitals, made orthogonal by Löwdin's method, and our own script averages over energy, so counts and shares are approximate.", "A shell's centre is the mean energy of the middle 80% of its filled states, over all its element's atoms, and its marks are the means around their 10% and 90% points. Its count includes its share of the bonds, so a formally empty shell has one too.", "Energies are from the valence-band top, and states are counted down to −12 eV, or −17 for Cl 3p. A shell may have gaps between its marks, so its centre is a mean and needn't be a level. Weight in a distant band can pull a mark far out, and the centre too.", "The U lowers the filled states of the shell that it acts on and raises the empty ones, so these figures depend on its size.", "The shares of the highest filled and the lowest empty state are means over any states that are degenerate with them. Those within 0.3 eV can differ, since a flatter band nearby can outweigh that state.", "The rest of the states lies in shells that aren't named, such as most elements' outer s, or in no orbital, as between the atoms. Most metals' empty p shells aren't projected on, so their neighbours' counts and shares take in part of that weight.", "These states are calculated without spin–orbit coupling, which would split Au 5d.", "The remaining notes are on the crystal's structure and ground state.", "In our tests on five chlorides and bromides, the gap in r²SCAN with a U was up to 1.5 eV too narrow.", "r²SCAN+U+rVV10 can choose the wrong magnetic order, or give one to a crystal that really has none.", "With a U, an order of the d orbitals can distort a crystal far more than it really does."], "caution": "The crystal's structure or ground state is in some doubt; see the notes after the results.", "values": {"filled_shells": {"Fe 3d": {"electrons_per_atom": 6.1, "centre_eV": -4.91, "lower_mark_eV": -7.2, "upper_mark_eV": -1.2}, "Au 5d": {"electrons_per_atom": 9.6, "centre_eV": -2.01, "lower_mark_eV": -4.5, "upper_mark_eV": -0.7}, "Cl 3p": {"electrons_per_atom": 5.5, "centre_eV": -2.95, "lower_mark_eV": -5.1, "upper_mark_eV": -1.1}}, "shares_within_0.3_eV_of_the_valence_band_top_percent": {"Fe 3d": 42, "Cl 3p": 34, "Au 5d": 17, "the rest": 6}, "shares_within_0.3_eV_of_the_conduction_band_bottom_percent": {"Fe 3d": 79, "Cl 3p": 17, "Au 5d": 1, "the rest": 3}, "shares_of_the_highest_filled_state_percent": {"Fe 3d": 37, "Cl 3p": 35, "Au 5d": 19, "the rest": 9}, "shares_of_the_lowest_empty_state_percent": {"Fe 3d": 83, "Cl 3p": 12, "Au 5d": 2, "the rest": 3}, "other_spins_edge_below_the_valence_band_top_eV": 0.09, "other_spins_edge_above_the_conduction_band_bottom_eV": 1.64, "top_and_bottom_have_opposite_spins": true}, "structure": {"cell": {"a": 13.138, "b": 11.193, "c": 6.461, "beta": 101.48}, "sites": [["Fe", "4c", 0.1932, 0, 0.0559], ["Fe", "4c", 0.2181, 0.1813, 0.5524], ["Au", "2a", 0, 0.8207, 0], ["Au", "2b", 0, 0.35, 0.5], ["Cl", "4c", 0.112, 0.6672, 0.3457], ["Cl", "4c", 0.1301, 0.0162, 0.3565], ["Cl", "4c", 0.1333, 0.1588, 0.8546], ["Cl", "4c", 0.1401, 0.5058, 0.8651], ["Cl", "4c", 0.1447, 0.343, 0.353], ["Cl", "4c", 0.1457, 0.8372, 0.8507]], "relaxed_in": "r²SCAN+U+rVV10 (U = 2.5 eV on Fe)", "starting_structure": "a calculated one from the Alexandria database"}, "ground_state": {"method": "r²SCAN+U+rVV10", "program": "our DFT code", "energy_above_hull_meV_per_atom": 130, "magnetic_order": "ferrimagnetic", "kind_of_order_is_decided_in_this_method": false}, "notes_on_the_results": {"notes": ["The remaining notes are on the crystal's structure and ground state.", "The crystal's relaxation moved far from the starting structure.", "The crystal's relaxation began in space group C2/c with 18 atoms in the primitive cell, and didn't keep that symmetry.", "The magnetic order is undecided, since the lowest states are too close to rank with confidence.", "The gap depends on the order: in r²SCAN+U+rVV10 and on the same k-points, another state, with opposed spins and no net moment, has a gap that is 0.07 eV wider.", "The electrons with a U may settle in several states, and this is the lowest that a search found in this cell."]}, "run_times": {"this_property": ["Our DFT code, r²SCAN+U+rVV10 single point with density of states (18 atoms, 36 k-points, 441-point k-mesh for the density of states, spin-polarised): 4.5 min on 16 vCPUs (Intel Xeon)."]}}